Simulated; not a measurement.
{"formula": "Pd3Se", "space_group": "Cmcm", "property": "Bader charges", "method": {"name": "r²SCAN, with Bader's analysis of the density", "program": "our DFT code", "known_error": "In our tests on over 100 crystals, our DFT code's and VASP's mean charges of an element differed by 0.01 e in the median, and by about 0.3 e at most, in perchlorates, where our DFT code's match a calculation with all the electrons."}, "notes": ["A Bader charge is not an oxidation state: in a salt it's usually smaller, and in an alloy it also counts how the atoms share the space.", "Our own script averages the atoms' charges, and gives any maximum of the density on a bond between two like atoms of a non-metal or metalloid to those atoms.", "Electrons between the atoms, as in an electride, count as an atom's unless the density has a maximum there."], "caution": "The crystal's structure or ground state is in some doubt; see the notes after the results.", "values": {"mean_charges_e": {"Pd": 0.03, "Se": -0.09}, "mean_basin_volumes_Å3": {"Pd": 16.2, "Se": 15.4}}, "structure": {"cell": {"a": 3.399, "b": 10.099, "c": 7.45}, "sites": [["Pd", "4c", 0, 0.0463, 0.25], ["Pd", "8f", 0, 0.3681, 0.0577], ["Se", "4c", 0, 0.7328, 0.25]], "relaxed_in": "r²SCAN", "starting_structure": "a calculated one from the Alexandria database"}, "ground_state": {"method": "r²SCAN", "program": "our DFT code", "energy_above_hull_meV_per_atom": 71, "magnetic_order": "none"}, "notes_on_the_results": {"notes": ["The remaining notes are on the crystal's structure and ground state.", "Another structure of this formula, one built by analogy with a form of Pd₃S, in space group Cmcm too but with its atoms arranged differently, lies 51 meV per atom below the crystal."]}, "run_times": {"this_property": ["Our DFT code, r²SCAN single point with Bader charges (8 atoms, 750 k-points): 41 s on 4 vCPUs (AMD EPYC)."]}}